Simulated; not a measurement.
{"formula": "Rh4Zn2InGa", "space_group": "P4/mmm", "property": "optical response and colour of a metal", "method": {"name": "r²SCAN", "program": "dft", "known_error": "In our tests on 21 metals, its reflectance near 633 nm missed the measured one by 4 percentage points in the median, but by 19 to 28 in copper, TiN and AuAl₂, and in an earlier test by 38 in VN."}, "notes": ["The spectrum is that of independent particles, without local fields or spin–orbit coupling. The free electrons' damping isn't calculated, but taken as 0.1 eV. The transitions between bands are smeared by 0.1 eV, and their lifetimes, which would smooth peaks and dips, are left out.", "A reflectance is a flat surface's at normal incidence, and the colour is that of its mirror reflection in daylight. They and ε are means over polarisations. The film is free-standing and has that mean ε, and the sunlight is AM1.5G. The sphere is far smaller than the wavelength, and a value for a range is a mean over photon energy.", "The lowest plasmon is taken as the first energy at which ε₁ rises through zero with an ε₂ under 2, or under 5 if that zero is sharp. The strongest peak of energy loss can lie far higher. Over 8 eV ε₁ often grazes zero, so the plasmon can be many eV wide, and another zero could have counted. Its energy hasn't been tested against measurement."], "values": {"unscreened_plasma_energy_of_free_electrons_eV": 5.67, "least_unscreened_plasma_energy_over_polarisations_eV": 5.53, "polarisation_of_plasmon_and_onset": "none, as they are those of the mean ε", "lowest_plasmon_eV": 13.97, "interband_onset_eV": null, "reflectance_percent": {"450 nm": 49, "550 nm": 53, "633 nm": 50, "650 nm": 50}, "permittivity_at_633_nm": {"ε1": 1.8, "ε2": 18}, "interband_ε2": {"0.5 eV": 16, "0.75 eV": 14, "1 eV": 15, "1.25 eV": 16, "1.5 eV": 18, "2 eV": 18, "3 eV": 11, "5 eV": 3.8}, "colour_CIELAB": {"L*": 77, "a*": -3, "b*": 2, "C*": 4}, "sunlight_absorbed_by_an_opaque_piece_percent": 43, "daylight_through_a_10_nm_film_percent": 25, "width_of_hyperbolic_range_eV": 0.0, "absorption_of_a_small_sphere_in_water_um2_per_um3": {"400 to 700 nm": 18, "700 to 1350 nm": 7.5}, "mean_interband_ε2_from_800_to_2500_nm": 15}, "structure": {"cell": {"a": 4.292, "c": 6.132}, "sites": [["Rh", "4i", 0, 0.5, 0.2376], ["Zn", "1a", 0, 0, 0], ["Zn", "1d", 0.5, 0.5, 0.5], ["In", "1b", 0, 0, 0.5], ["Ga", "1c", 0.5, 0.5, 0]], "relaxed_in": "r²SCAN", "starting_structure": "a calculated one from the Open Quantum Materials Database"}, "ground_state": {"method": "r²SCAN", "program": "dft", "energy_above_hull_meV_per_atom": 6, "magnetic_order": "none"}, "notes_on_the_results": {"notes": ["The free electrons' plasma energy is 5.67 eV (5.7 across c and 5.5 along c). The mean ε₁ first rises through zero at 1.44 eV, but with an ε₂ of 18 that is too damped to count as a plasmon. The lowest zero that is sharp, or has little loss, is the plasmon at 13.97 eV.", "Up to 8 eV, the mean ε₂ of the transitions between bands has local peaks of 18 at 2.1 eV and 9.5 at 5.7 eV. It is already over 1 at 0.3 eV, the lowest energy that is looked at, so no onset is given. A clear window, in which it stays under 1 just above the plasmon, is looked for only where the plasmon lies under 5 eV.", "Between 0.5 and 5 eV, a small sphere of it in water absorbs with its most prominent peak at 4.32 eV, where its cross-section for each volume is 67 μm² per μm³ and ε is −0.56 + 4.9i for the polarisation that absorbs most. The sphere's plasmon needs ε₁ near −3.5 and a small ε₂.", "From 1.44 eV to 1.65 eV, ε₁ is negative for one polarisation and positive for another, and that is the widest of several such stretches. But to count as hyperbolic it has to be larger in size than ε₂ in both, and no such range is 0.05 eV wide. Within that stretch it comes nearest at 1.46 eV, where ε is 0.26 + 18i across c and −0.21 + 20i along c."]}, "run_times": {"this_property": ["r²SCAN single point with independent-particle optics (8 atoms, 490 k-points, 245-point k-mesh for the optics, 116 bands, k·p interpolation between the k-points): 69 s on 4 vCPUs (AMD EPYC)."]}}